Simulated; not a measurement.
{"formula": "KBaMoF6", "space_group": "P-31c", "property": "band gap", "method": {"name": "HSE06, without phonons or spin–orbit coupling", "program": "dft", "known_error": "In our one test on a magnet of a 4d or 5d metal HSE06's gap was about 2 eV wider than the measured one, and in 44 magnetic insulators of 3d metals it missed by 0.7 eV on average."}, "notes": ["The least direct gap is taken within one spin.", "Excitations within a partly filled d shell can absorb light far below this gap.", "An atomic sphere holds only a third to three quarters of a 4d or 5d ion's spin.", "The remaining notes are on the crystal's structure and ground state.", "The gap in r²SCAN+U may be too narrow, but a U on Mo or W can also open a gap in a crystal that is really a metal.", "r²SCAN+U can choose the wrong magnetic order, or give one to a crystal that really has none."], "caution": "The crystal's structure or ground state is in some doubt; see the notes after the results.", "values": {"band_gap_eV": 4.14, "gap_type": "between opposite spins", "valence_top_at": "Γ", "conduction_bottom_at": "Γ", "least_direct_gap_eV": 4.38, "least_direct_gap_at": "Γ", "sizes_of_the_largest_moments_within_atomic_spheres_μB": {"Mo": 1.74}}, "structure": {"cell": {"a": 6.568, "c": 8.337}, "sites": [["K", "2b", 0, 0, 0], ["Ba", "2c", "1/3", "2/3", 0.25], ["Mo", "2d", "2/3", "1/3", 0.25], ["F", "12i", 0.0632, 0.3946, 0.6238]], "relaxed_in": "r²SCAN+U (U = 2.7 eV on Mo)", "starting_structure": "a calculated one from the Alexandria database"}, "ground_state": {"method": "r²SCAN+U", "program": "dft", "energy_above_hull_meV_per_atom": 44, "band_gap_eV": 4.3, "magnetic_order": "ferromagnetic", "kind_of_order_is_decided_in_this_method": false}, "notes_on_the_results": {"notes": ["The valence top is in the majority spin, and the conduction bottom in the other.", "The remaining notes are on the crystal's structure and ground state.", "The magnetic order is undecided, since the lowest states are too close to rank with confidence."]}, "run_times": {"this_property": ["HSE06 single point with band energies (18 atoms, 3×3×3 k-mesh, bands at 3 k-points, spin-polarised): 58 s on 16 vCPUs (Intel Xeon).", "PBEsol+U single point (18 atoms, 12 k-points, spin-polarised): 12 s on 4 vCPUs (Intel Xeon).", "HSE06 single point (18 atoms, 3×3×3 k-mesh, spin-polarised): 36 s on 16 vCPUs (Intel Xeon).", "Together these used 26 vCPU-minutes."]}}